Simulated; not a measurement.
{"formula": "Ca2YCu2", "space_group": "P4/mbm", "property": "relaxed structure and formation energy", "method": {"name": "r²SCAN", "program": "dft", "known_error": "On alloys and other crystals with few anions or none in our tests, it missed measured formation enthalpies by 0.05 eV per atom and volumes by 1.5% on average. Its competing phases and elements may have used any of our builds. Put on one zero, their energies agreed within 0.13 meV per atom in nine of ten, but about one magnetic run in fifty ended in another state."}, "notes": ["A learned potential took the relaxation's first steps, and DFT finished it. No distortion of lower symmetry was looked for, except any that an order of spins or orbitals brings, so the crystal may be unstable against one.", "The hull is built from a list of measured and predicted phases of these elements, in the same method. Most of those were relaxed by a learned potential and then loosely by DFT, which in a few left the potential's cell as it was.", "In our tests the cohesive energies of 22 transition metals missed by 0.4 eV per atom on average, and a compound carries its elements' errors in proportion.", "The states at the Fermi level are averaged over about 0.1 eV.", "The formation energy is relative to fcc Ca, hcp Y (ferromagnetic in r²SCAN, unlike the real metal; the moments lower that metal by about 40 meV per Y atom) and fcc Cu.", "Our list of phases has no other structure of this formula, so none was compared."], "structure": {"cell": {"a": 7.459, "c": 4.5}, "sites": [["Ca", "4g", 0.1702, 0.6702, 0], ["Y", "2b", 0, 0, 0.5], ["Cu", "4h", 0.3841, 0.8841, 0.5]], "relaxed_in": "r²SCAN", "before_relaxation": {"source": "a calculated one from the Alexandria database", "space_group": "P4/mbm", "cell": {"a": 7.534, "c": 4.458}, "sites": [["Ca", "4g", 0.1701, 0.6701, 0], ["Y", "2b", 0, 0, 0.5], ["Cu", "4h", 0.3814, 0.8814, 0.5]]}}, "values": {"formation_energy_eV_per_atom": -0.055, "energy_above_hull_meV_per_atom": 92, "cohesive_energy_eV_per_atom": 3.27, "band_gap_eV": 0.0, "states_at_fermi_level_per_eV_per_atom": 0.6, "unenhanced_sommerfeld_coefficient_mJ_per_K2_per_mol_of_atoms": 1.42, "density_g_per_cm3": 3.93, "volume_Å3_per_atom": 25.04, "magnetic_order": "none", "dimensions_of_bonding": 3, "is_polar": false, "nearest_neighbours_Å": {"Cu–Cu": 2.44, "Y–Cu": 2.99, "Ca–Cu": 3.13}, "neighbours": {"Ca": "6 Cu (4 at 3.13 and 2 at 3.19 Å), 4 Y at 3.57 Å and 5 Ca (1 at 3.59 and 4 at 3.91 Å)", "Y": "4 Cu at 2.99 Å and 8 Ca at 3.57 Å [cuboctahedron]", "Cu": "1 Cu at 2.44 Å, 2 Y at 2.99 Å and 6 Ca (4 at 3.13 and 2 at 3.19 Å)"}, "lowest_mixture_of_other_formulas": [{"formula": "Ca2Cu", "space_group": "Pnma", "share_of_atoms": 0.6, "formation_energy_eV_per_atom": -0.084, "structure_is_from": "the Materials Project"}, {"formula": "YCu", "space_group": "Pnma", "share_of_atoms": 0.4, "formation_energy_eV_per_atom": -0.242, "structure_is_from": "the Materials Project"}], "energy_above_that_mixture_meV_per_atom": 92}, "notes_on_the_results": {"notes": ["No lower state came from starting with parallel spins."]}, "run_times": {"relaxation_and_ground_state": ["The learned potential PET-MAD, first guess at the structure, which DFT may not use (10 atoms): 10 s on 4 vCPUs (AMD EPYC).", "r²SCAN single point, 5 runs (10 atoms): from 9 s (45 k-points, spin-polarised) to 19 s (350 k-points) on 4 vCPUs, summing to 69 s.", "r²SCAN relaxation (10 atoms, 144 k-points, 5 steps): 17 s on 4 vCPUs (AMD EPYC).", "r²SCAN single point with band energies (10 atoms, 180 k-points, bands at 118 k-points): 11 s on 16 vCPUs (AMD EPYC).", "Together these used 9.3 vCPU-minutes."]}}